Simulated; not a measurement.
{"formula": "BaYFe2O5", "space_group": "P4/mmm", "property": "electronic permittivity and Born charges", "method": {"name": "HSE06 perturbation theory, with the ions held, on the structure from r²SCAN+U (U = 2.5 eV on Fe), in its magnetic order", "program": "dft", "known_error": "In our tests of HSE06 on 15 magnetic insulators, beside four in which it gave no value or didn't finish, the electronic permittivity was typically 6% from the measured one, and no crystal's mean error was much over 10%, except in two compounds of Eu, whose values were 20 and 51% too high."}, "notes": ["The indices and the reflectance, at normal incidence, hold well below the gap and above the vibrations, and the polarisability is by Clausius and Mossotti's relation. A single permittivity is a mean over directions, and the single index and the reflectance follow from the mean electronic permittivity. The principal indices are listed lowest first, and the birefringence is their spread.", "Tensors have x along a and y in the plane of a and b, and a Born tensor is that of the atom at its site's listed position, with a row for each direction of the field. An element's sites are numbered in the structure's order.", "The remaining notes are on the crystal's structure and ground state.", "A measured crystal that otherwise matches it is reported with a distortion to a lower symmetry, which the calculated one lacks.", "In our tests on oxides, the gap in r²SCAN with a U missed measured ones by 0.5 eV on average, and was about as often too wide as too narrow.", "r²SCAN+U can choose the wrong magnetic order, or give one to a crystal that really has none."], "caution": "Some of these results are doubtful; see the notes after them.", "structure": {"cell": {"a": 3.931, "c": 7.463}, "sites": [["Ba", "1a", 0, 0, 0], ["Y", "1b", 0, 0, 0.5], ["Fe", "2h", 0.5, 0.5, 0.2726], ["O", "1c", 0.5, 0.5, 0], ["O", "4i", 0, 0.5, 0.312]], "relaxed_in": "r²SCAN+U (U = 2.5 eV on Fe)", "starting_structure": "a calculated one from the Materials Project"}, "values": {"electronic_permittivity": 7.93, "refractive_index": 2.82, "principal_refractive_indices": [2.341, 2.341, 3.581], "birefringence": 1.24, "reflectance_below_the_gap": 0.226, "electronic_polarisability_Å3_per_formula_unit": 19.2, "electronic_permittivity_tensor": [[5.48, 0, 0], [0, 5.48, 0], [0, 0, 12.8]], "born_charges_e": [{"site": "Ba", "mean": 3.47, "tensor": [[2.89, 0, 0], [0, 2.89, 0], [0, 0, 4.63]]}, {"site": "Y", "mean": 2.62, "tensor": [[4.34, 0, 0], [0, 4.34, 0], [0, 0, -0.83]]}, {"site": "Fe", "mean": 4.87, "tensor": [[3.86, 0, 0], [0, 3.86, 0], [0, 0, 6.89]]}, {"site": "O1", "mean": -5.7, "tensor": [[-2.51, 0, 0], [0, -2.51, 0], [0, 0, -12.07]]}, {"site": "O2", "mean": -2.53, "tensor": [[-3.93, 0, 0], [0, -2.29, 0], [0, 0, -1.38]]}]}, "ground_state": {"method": "r²SCAN+U", "program": "dft", "energy_above_hull_meV_per_atom": 36, "magnetic_order": "antiferromagnetic"}, "notes_on_the_results": {"notes": ["Where the gap without exact exchange is narrow or closed, as it is here, HSE06's electronic permittivity can be far off.", "The structure's stability wasn't tested in HSE06. In r²SCAN+U a vibration at Γ is imaginary, at 215i cm⁻¹.", "The remaining notes are on the crystal's structure and ground state.", "Another structure of this formula, one from the Materials Project in space group Pmma, lies 17 meV per atom below the crystal.", "The lowest calculated mixture of competing phases rests on the fitted energy of Fe, with which that metal's compounds are usually off by 0.1 eV for each of its atoms, and seldom by over 0.3. Alloys and other metal-rich compounds of Fe are left out in r²SCAN+U, and one of them might lower the mixture."]}, "run_times": {"this_property": ["HSE06 single point (18 atoms, 32 k-points, spin-polarised): 33 s on 16 vCPUs (AMD EPYC).", "HSE06 DFPT permittivity and Born charges with their ground state, 2 runs (18 atoms, spin-polarised): 76 min (147 k-points) and 2.8 h (32 k-points) on 32 vCPUs (AMD EPYC).", "PBEsol+U single point, 2 runs (18 atoms, spin-polarised): 13 s (36 k-points) and 30 s (200 k-points) on 4 vCPUs (AMD EPYC).", "PBEsol+U single point with band energies, 2 runs (18 atoms, 200 k-points, spin-polarised): 13 s (bands at 27 k-points) and 18 s (bands at 61 k-points) on 16 vCPUs (AMD EPYC).", "PBEsol+U single point with band energies (18 atoms, 200 k-points, bands at 5 k-points, spin-polarised): 24 s on 4 vCPUs (AMD EPYC).", "Together these used 131 vCPU-hours."]}}